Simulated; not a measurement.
{"formula": "CoRh5", "space_group": "P2/m", "property": "relaxed structure and formation energy", "method": {"name": "r²SCAN", "program": "dft", "known_error": "On magnetic metals in our tests, it missed measured formation enthalpies by 0.08 eV per atom and volumes by 2% on average. Its competing phases and elements may have used any of our builds. Put on one zero, their energies agreed within 0.13 meV per atom in nine of ten, but about one magnetic run in fifty ended in another state."}, "notes": ["A learned potential took the relaxation's first steps, and DFT finished it. No distortion of lower symmetry was looked for, except any that an order of spins or orbitals brings, so the crystal may be unstable against one.", "The hull is built from a list of measured and predicted phases of these elements, in the same method. Most of those were relaxed by a learned potential and then loosely by DFT, which in a few left the potential's cell as it was.", "In our tests the cohesive energies of 22 transition metals missed by 0.4 eV per atom on average, and a compound carries its elements' errors in proportion.", "The states at the Fermi level are averaged over about 0.1 eV.", "A label such as Rh1 counts that element's sites, in the structure's order.", "The formation energy is relative to ferromagnetic fcc Co (lower in r²SCAN than its usual form) and fcc Rh.", "r²SCAN puts the magnetic metals Cr, Fe and Co too low in energy beside many of their compounds, so one that has been made can seem unstable, most of all where that element is among its competing phases. In our tests, the formation energies of CoSb, Co₂P, Zr₂Co, HfCo₂, FeGe, FeSi and Cr₃Si lay about 0.1 to 0.2 eV per atom above measured ones, but those of Pt's alloys with Cr or Fe (CrPt₃, FePt, FePt₃ and Fe₃Pt) lay about as far below.", "r²SCAN can give a metal moments that are too large, or that the real one lacks, and can choose the wrong order."], "structure": {"cell": {"a": 4.61, "b": 2.672, "c": 6.514, "beta": 90.21}, "sites": [["Co", "1a", 0, 0, 0], ["Rh", "1e", 0.5, 0.5, 0], ["Rh", "2m", 0.3326, 0, 0.6695], ["Rh", "2n", 0.1638, 0.5, 0.3265]], "relaxed_in": "r²SCAN", "before_relaxation": {"source": "a calculated one from the Alexandria database", "space_group": "P2/m", "cell": {"a": 4.651, "b": 2.702, "c": 6.572, "beta": 90.37}, "sites": [["Co", "1a", 0, 0, 0], ["Rh", "1e", 0.5, 0.5, 0], ["Rh", "2m", 0.3311, 0, 0.6693], ["Rh", "2n", 0.1636, 0.5, 0.3257]]}}, "values": {"formation_energy_eV_per_atom": 0.021, "energy_above_hull_meV_per_atom": 30, "cohesive_energy_eV_per_atom": 5.3, "band_gap_eV": 0.0, "states_at_fermi_level_per_eV_per_atom": 1.11, "unenhanced_sommerfeld_coefficient_mJ_per_K2_per_mol_of_atoms": 2.63, "density_g_per_cm3": 11.87, "volume_Å3_per_atom": 13.37, "magnetic_order": "antiferromagnetic", "kind_of_order_is_decided_in_this_method": true, "net_moment_μB_per_formula_unit": 0.0, "dimensions_of_bonding": 3, "is_polar": false, "nearest_neighbours_Å": {"Co–Rh": 2.62, "Rh–Rh": 2.64}, "neighbours": {"Co": "10 Rh (4 at 2.62, 2 at 2.65 and 4 at 2.66 Å) and 2 Co at 2.67 Å [cuboctahedron]", "Rh1": "8 Rh (2 at 2.64, 4 at 2.65 and 2 at 2.67 Å) and 4 Co at 2.66 Å [cuboctahedron]", "Rh2": "11 Rh at 2.65 to 2.71 Å and 1 Co at 2.65 Å [cuboctahedron]", "Rh3": "2 Co at 2.62 Å and 10 Rh at 2.64 to 2.72 Å [cuboctahedron]"}, "lowest_mixture_of_other_formulas": [{"formula": "Rh", "share_of_atoms": 0.691}, {"formula": "Co7Rh6", "space_group": "R-3m", "share_of_atoms": 0.309, "formation_energy_eV_per_atom": -0.029, "structure_is_from": "our own calculations"}], "energy_above_that_mixture_meV_per_atom": 30}, "notes_on_the_results": {"notes": ["Another structure of this formula, one from Alexandria in space group P-3m1, lies 4 meV per atom above the crystal, which counts as a tie, and has nearly the same volume."]}, "run_times": {"relaxation_and_ground_state": ["The learned potential PET-OMat, first guess at the structure, which DFT may not use (6 atoms): 12 s on 4 vCPUs (AMD EPYC).", "r²SCAN single point, 9 runs (6 atoms): from 13 s (400 k-points, light settings) to 30 s (432 k-points, spin-polarised, light settings) on 4 vCPUs (Intel Xeon), summing to 3.9 min.", "r²SCAN single point, 12 runs (spin-polarised): from 12 s (12 atoms, 220 k-points, light settings) to 48 s (12 atoms, 560 k-points) on 16 vCPUs (Intel Xeon), summing to 5.1 min.", "r²SCAN relaxation, 5 runs (spin-polarised, 4 steps): from 27 s (6 atoms, 432 k-points) to 91 s (12 atoms, 560 k-points) on 16 vCPUs (Intel Xeon), summing to 4.0 min.", "r²SCAN single point with band energies (12 atoms, 560 k-points, bands at 360 k-points, spin-polarised): 2.1 min on 16 vCPUs (Intel Xeon).", "Together these used 3.2 vCPU-hours."]}}